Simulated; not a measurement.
{"formula": "Ta2Ni", "space_group": "I4/mcm", "property": "optical response and colour of a metal", "method": {"name": "r²SCAN", "program": "dft", "known_error": "In our tests on 21 metals, its reflectance near 633 nm missed the measured one by 4 percentage points in the median, but by 19 to 28 in copper, TiN and AuAl₂, and in an earlier test by 38 in VN."}, "notes": ["The spectrum is that of independent particles, without local fields or spin–orbit coupling. The free electrons' damping isn't calculated, but taken as 0.1 eV. The transitions between bands are smeared by 0.1 eV, and their lifetimes, which would smooth peaks and dips, are left out.", "A reflectance is a flat surface's at normal incidence, and the colour is that of its mirror reflection in daylight. They and ε are means over polarisations. The film is free-standing and has that mean ε, and the sunlight is AM1.5G. The sphere is far smaller than the wavelength, and a value for a range is a mean over photon energy.", "The lowest plasmon is taken as the first energy at which ε₁ rises through zero with an ε₂ under 2, or under 5 if that zero is sharp. The strongest peak of energy loss can lie far higher. Over 8 eV ε₁ often grazes zero, so the plasmon can be many eV wide, and another zero could have counted. Its energy hasn't been tested against measurement."], "structure": {"cell": {"a": 6.19, "c": 4.84}, "sites": [["Ta", "8h", 0.1591, 0.6591, 0], ["Ni", "4a", 0, 0, 0.25]], "relaxed_in": "r²SCAN", "starting_structure": "a measured one from the Crystallography Open Database"}, "values": {"unscreened_plasma_energy_of_free_electrons_eV": 3.94, "least_unscreened_plasma_energy_over_polarisations_eV": 3.73, "polarisation_of_plasmon_and_onset": "along c", "lowest_plasmon_eV": 9.02, "interband_onset_eV": null, "reflectance_percent": {"450 nm": 51, "550 nm": 58, "633 nm": 59, "650 nm": 59}, "permittivity_at_633_nm": {"ε1": -2.1, "ε2": 26}, "interband_ε2": {"0.5 eV": 64, "0.75 eV": 60, "1 eV": 48, "1.25 eV": 40, "1.5 eV": 36, "2 eV": 25, "3 eV": 18, "5 eV": 14}, "plasmonic_quality_−ε1/ε2_at_633_nm": 0.08, "colour_CIELAB": {"L*": 81, "a*": -1, "b*": 7, "C*": 7}, "sunlight_absorbed_by_an_opaque_piece_percent": 39, "daylight_through_a_10_nm_film_percent": 19, "width_of_hyperbolic_range_eV": 0.0, "absorption_of_a_small_sphere_in_water_um2_per_um3": {"400 to 700 nm": 13, "700 to 1350 nm": 3.9}, "mean_interband_ε2_from_800_to_2500_nm": 49}, "ground_state": {"method": "r²SCAN", "program": "dft", "energy_above_hull_meV_per_atom": 0, "magnetic_order": "none"}, "notes_on_the_results": {"notes": ["The free electrons' plasma energy is 3.94 eV (3.7 across c and 4.3 along c). The plasmon is given for light polarised along c, where the crystal conducts best. That polarisation's ε₁ first rises through zero at 1.19 eV, but with an ε₂ of 41 that is too damped to count as a plasmon. The lowest zero that is sharp, or has little loss, is the plasmon at 9.02 eV.", "Up to 8 eV, the mean ε₂ of the transitions between bands has a local peak of 14 at 5.0 eV. For light polarised along c, the ε₂ of the transitions between bands is already over 1 at 0.3 eV, the lowest energy that is looked at, so no onset is given. A clear window, in which it stays under 1 just above the plasmon, is looked for only where the plasmon lies under 5 eV.", "At 633 nm, depending on the polarisation, it reflects 58% across c and 62% along c, a contrast of 4 points.", "The absorption of a small sphere of it in water has no strong, clear peak between 0.5 and 5 eV, but rises to 37 μm² per μm³ by 5 eV. The sphere's plasmon needs ε₁ near −3.5 and a small ε₂.", "From 2.61 eV to 3.08 eV, ε₁ is negative for one polarisation and positive for another, and that is the widest of several such stretches. But to count as hyperbolic it has to be larger in size than ε₂ in both, and no such range is 0.05 eV wide. Within that stretch it comes nearest at 2.84 eV, where ε is 2.0 + 17i across c and −1.4 + 17i along c."]}, "run_times": {"this_property": ["r²SCAN single point with independent-particle optics (6 atoms, 9×9×9 k-mesh, 59 empty bands): 15 min on 4 vCPUs (Intel Xeon)."]}}